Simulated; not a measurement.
{"formula": "MgZnO2", "space_group": "P3m1", "property": "point defect", "of": {"defect": "interstitial Zn"}, "method": {"name": "HSE06 supercell at one k-point, with the atoms held where r²SCAN left them after a search in PBEsol, and corrected for its size", "program": "VASP 6.6.1, with our DFT code for the band gap and the permittivities, and pydefect 0.10.1 for the correction", "known_error": "This sort of defect wasn't checked systematically, but donors' levels deeper than 0.1 eV were 0.3 eV from measured ones on average, and anion vacancies' 0.5 eV."}, "notes": ["Charges from +2 to 0 were calculated, in a supercell of 72 atoms whose images lie 9.8 Å apart. There, at one mean-value k-point, away from Γ, VASP relaxed six defect structures with PBEsol, and then, with r²SCAN, the best at each charge that the defect held. A relaxation stops, often at its first step in the second functional, once it is predicted to gain under 4 meV more in the first or 8 meV in the second, and that gain is counted. One that runs out of steps may have up to 50 meV left. The size correction (after Kumagai and Oba) uses a static permittivity of 7.0 to 7.5 by axis.", "Each charge's spin was chosen in PBEsol, at a k-point that splits degenerate levels, so a higher one may be the true one. Only its likeliest places were calculated, so a lower one may have been missed. Only the nearest neighbours are listed, so longer bonds may be left out.", "The remaining notes are on the crystal's structure and ground state.", "The gap of an oxide of Zn, Cd, In or tetravalent Sn in r²SCAN is often half the real one."], "caution": "Some of these results are doubtful; see the notes after them.", "structure": {"cell": {"a": 3.261, "c": 5.128}, "sites": [["Mg", "1a", 0, 0, 0], ["Zn", "1b", "1/3", "2/3", 0.4939], ["O", "1a", 0, 0, 0.6131], ["O", "1b", "1/3", "2/3", 0.1078]], "relaxed_in": "r²SCAN", "starting_structure": "a calculated one from the Materials Project"}, "values": {"host_band_gap_eV": 3.54, "stable_charges": [2, 1, 0], "further_charges_may_be_stable": true, "transition_levels": [{"charges": "+2/+1", "above_valence_band_eV": null, "below_conduction_band_eV": null}, {"charges": "+1/0", "above_valence_band_eV": null, "below_conduction_band_eV": null}]}, "ground_state": {"method": "r²SCAN", "program": "our DFT code", "energy_above_hull_meV_per_atom": 53, "magnetic_order": "none"}, "notes_on_the_results": {"notes": ["VASP then ran HSE06 on three of the defect's structures and on the perfect cell, with the atoms held. Those are the states that were stable in r²SCAN or might become so, and the hybrid hasn't tested any other charge. The valence-band top is the perfect cell's highest level, moved by r²SCAN's step from its k-point to the true top, and the gap of 3.5 eV is HSE06's by our DFT code.", "A carrier is widely spread in the hybrid. In so small a cell its exchange with itself and the size correction then make its level too deep, so that isn't settled.", "As the Fermi level rises through the gap, the defect's charge goes from +2 to +1, then 0. (+2/+1) isn't settled, and came out 3.07 eV above the valence-band top and 0.46 eV below the conduction-band bottom. (+1/0) isn't settled, and came out 3.51 eV above the valence-band top and 0.02 eV below the conduction-band bottom. No negative state was found to be stable in the gap.", "Counting from the valence-band top, the study from r²SCAN's energies, in the same gap, has (+2/+1) at 3.23 eV; (+1/0) not settled.", "At a charge of +2, it has 6 O at 2.04 to 2.36 Å and 3 Zn at 2.40 Å. At a charge of +1, with one unpaired electron, it has 6 O at 2.05 to 2.38 Å and 3 Zn at 2.39 Å. At a charge of 0, it has 6 O at 2.07 to 2.43 Å and 3 Zn at 2.38 Å.", "At a charge of +1 and 0 a carrier has a wide orbital, which in so small a cell gains up to 0.15 eV too much by exchange with itself, so it may be bound that much less.", "No run was made at a negative charge, since the search stops where PBEsol shows no level of the defect's own for more electrons, so such a state isn't ruled out.", "HSE06 often makes so wide a gap too narrow, by a few tenths of an eV or, in the widest, by over 2 eV, so levels may lie further from one edge or both than is given, and one just inside the true gap may be missed.", "Another form of this crystal is 3 meV per atom lower, so this one may be unstable to a distortion that this supercell can't hold."]}, "run_times": {"this_property": ["Our DFT code, r²SCAN single point (4 atoms, 240 k-points): 5 s on 4 vCPUs (AMD EPYC).", "Our DFT code, HSE06 single point (4 atoms, 240 k-points): 8 s on 16 vCPUs (AMD EPYC).", "Our DFT code, r²SCAN single point with band energies (4 atoms, 450 k-points, bands at 4 k-points): 6 s on 4 vCPUs (AMD EPYC).", "Our DFT code, r²SCAN DFPT Γ-point phonons, permittivity and Born charges with their ground state (4 atoms, 384 k-points, further k-points of its own for the field's response): 30 s on 4 vCPUs (Intel Xeon Platinum 8488C).", "pydefect, finite-size charge corrections, 8 runs: 2 to 3 s each on 4 vCPUs, summing to 18 s.", "Its runs, timed or not, include those on the perfect crystal, and the semilocal search for the defect's structures."]}}